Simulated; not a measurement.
{"formula": "Rb2SnF8", "space_group": "C2/m", "property": "refractive index and optical absorption", "method": {"name": "r²SCAN by independent particles, moved to HSE06's gap, without excitons, local fields, phonons or spin–orbit coupling", "program": "dft", "known_error": "In our tests on 54 crystals with direct gaps over 1.2 eV, it missed the refractive index measured below the gap by 3% on average, while Abbe numbers were about a quarter too high, and absorption near the edge was often only half the measured."}, "notes": ["The onsets rest on HSE06's gap, which is too narrow in such halides, and leave out excitons, which lower a real edge and so take back part of that error. In our tests on five, that gap lay from 1.5 eV under the measured edge of absorption to 0.3 above it.", "Coordinates of k are in the reciprocal axes of the conventional cell.", "The remaining notes are on the crystal's structure and ground state.", "The gap of a halide in r²SCAN is typically 25 to 35% too narrow, by our tests."], "values": {"refractive_index_at_long_wavelengths": 1.4, "electronic_permittivity": 1.95, "refractive_index_at_589_nm": 1.4, "refractive_index_at_589_nm_by_polarisation": {"at 7° from c": 1.37, "along b": 1.37, "nearly perpendicular to the bc plane": 1.47}, "birefringence_at_long_wavelengths": 0.091, "birefringence_at_589_nm": 0.099, "abbe_number": 76, "onset_of_direct_absorption_at_1_per_μm_eV": 6.07, "onset_above_band_gap_eV": 0.02, "onset_of_direct_absorption_at_10_per_μm_eV": 6.11, "direct_absorption_at_589_nm_per_μm": 0, "efficiency_of_an_ideal_solar_cell_0.5_μm_thick_by_direct_absorption_percent": 0.0}, "structure": {"cell": {"a": 11.011, "b": 6.134, "c": 6.883, "beta": 119.48}, "sites": [["Rb", "4i", 0.2537, 0, 0.7487], ["Sn", "2a", 0, 0, 0], ["F", "4i", 0.1746, 0, 0.2933], ["F", "4i", 0.4269, 0, 0.4561], ["F", "8j", 0.0778, 0.2259, 0.8898]], "relaxed_in": "r²SCAN", "starting_structure": "a calculated one from the Alexandria database"}, "ground_state": {"method": "r²SCAN", "program": "dft", "energy_above_hull_meV_per_atom": 24, "magnetic_order": "none"}, "notes_on_the_results": {"notes": ["Every transition is moved up by 2.11 eV, which makes the least direct gap 6.07 eV, as in HSE06. That is also its band gap, to within 0.02 eV.", "The transition across r²SCAN's least direct gap, at the zone-boundary point k = (1, 0, 0), is forbidden or nearly so: its Kane energy 2|p|²/m is under 0.01 eV. No transition at that point up to 3.0 eV higher has a mean Kane energy of 1 eV. But absorption is strong just above that gap, so the transition across the least direct gap doesn't describe the edge.", "Some polarisation reaches 1 per μm at 6.07 eV, and at 6.53 eV all of them do, a spread of 0.47 eV. The first polarisation lies at 19° from a and the last along c, 82° apart. In between, the strongest absorption falls back to 0.00 per μm, at 6.35 eV.", "Up to 13 eV, the mean ε₂, smoothed by 0.1 eV, has 6 peaks, of which the lowest in energy and the most prominent are 0.39 at 6.2 eV, 1.4 at 6.6 eV, 1.6 at 10.4 eV and 2.5 at 12.7 eV."]}, "run_times": {"this_property": ["HSE06 single point with band energies (11 atoms, 3×3×3 k-mesh, bands at 7 k-points): 10 s on 16 vCPUs (AMD EPYC).", "r²SCAN single point with independent-particle optics (11 atoms, 100 k-points, 85 bands, k·p interpolation between the k-points): 42 s on 4 vCPUs (AMD EPYC).", "r²SCAN single point with independent-particle optics (11 atoms, 100 k-points, 1 k-point for the optics, 22 empty bands): 10 s on 4 vCPUs (AMD EPYC).", "Together these used 6.1 vCPU-minutes."]}}